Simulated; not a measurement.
{"formula": "SrMoO4", "space_group": "I4_1/a", "property": "the gap in a hybrid that is tuned to an exact condition in this crystal", "method": {"name": "an optimally tuned hybrid, starting from the crystal as relaxed in r²SCAN", "program": "Our DFT code; Quantum ESPRESSO 7.5 and the patched development version 8.0dev_s227 for the tuning; Wannier90 4.0.3", "run_in": "an optimally tuned hybrid with spin–orbit coupling", "in_general": "It is a PBE-based variant of Wing et al.'s hybrid (arXiv:2012.03278). Exact exchange has a share 1/ε∞ at long range. At short range it is tuned until removing an electron from a valence Wannier function costs its level's depth. Elements beyond Ni bring spin–orbit coupling. On 16 simple solids' measured cells, ours missed measured gaps by 0.13 eV on average, 0.4 at worst, allowing for omitted zero-point motion. Quantum ESPRESSO gives the energies, Wannier90 the function, pydefect the images' term and our DFT code the bands. Our own scripts find the share and the function's level and spread, and take spin–orbit coupling and off-mesh edges from a simpler hybrid.", "caveats": ["With r²SCAN's permittivity in place of a hybrid's, this version's gaps lay 0.1 eV under the published method's on average in 16 solids, and 0.3 eV under at most."]}, "notes": ["The crystal as relaxed in r²SCAN was calculated, with no atom moved, in a hybrid based on PBE whose share of exact exchange changes smoothly with the distance between electrons, from one value to another, and is half-way at 1.3 Å. That distance, set by a range parameter of 0.2 per bohr, is held fixed. Quantum ESPRESSO and Wannier90 tuned the share, and our DFT code gave the bands.", "The share at short range was tuned on a Wannier function of the topmost isolated valence bands (12 per formula unit), the one whose mean level was highest in a first trial. Its centre is at O, and its spread is 1.10 Å².", "This is the gap of a rigid lattice. Zero-point motion narrows MgO's by 0.5 eV and LiF's by 1.2 (Miglio et al., arXiv:2011.12765; Engel et al., arXiv:2205.04265)."], "structure": {"origin_choice": 2, "cell": {"a": 5.411, "c": 11.987}, "sites": [["Sr", "4a", 0, 0.25, 0.125], ["Mo", "4b", 0, 0.25, 0.625], ["O", "16f", 0.138, 0.0137, 0.7065]], "relaxed_in": "r²SCAN", "starting_structure": "a measured one from the Crystallography Open Database"}, "values": {"band_gap_by_the_optimally_tuned_hybrid_in_eV": 6.11, "excess_of_the_least_direct_gap_over_the_band_gap_by_the_optimally_tuned_hybrid_in_eV": 0, "tuned_share_of_exact_exchange_at_short_range_in_%": 22.9, "spread_of_the_Wannier_function_that_it's_tuned_on_in_Å²": 1.1}, "notes_on_the_results": {"notes": ["At long range the share is 28.9%, the inverse of the electronic permittivity, which by perturbation theory in r²SCAN is 3.46, the mean of the principal values 3.46, 3.46 and 3.46.", "In exact theory, taking an electron out of the highest filled level costs just that level's depth. A solid's bands are too spread out to show whether a hybrid obeys this, so it is asked of the function. In a cell of 60 atoms, with 0.63 eV added for the hole's periodic images, taking the electron out cost 0.04 eV more than the depth at a share of 22%, and 0.37 eV less than the depth at a share of 32%. A straight line through those gives the tuned share, 22.9%. An error of a tenth in the images' term would move that by 1.5 points.", "Band gap in the tuned hybrid, with spin–orbit coupling: 6.11 eV, direct, at Γ. Without the coupling the band gap is 6.12 eV."]}, "run_times": {"this_calculation": ["Our DFT code, r²SCAN DFPT permittivity and Born charges with their ground state (12 atoms, 75 k-points): 31 s on 16 vCPUs (AMD EPYC).", "pydefect, image-charge correction: 2 s on 4 vCPUs (AMD EPYC).", "Our DFT code, PBE0 single point with band energies (12 atoms, 32 k-points, bands at 3 k-points): 53 s on 16 vCPUs (AMD EPYC).", "Our DFT code, range-separated hybrid single point (12 atoms, 32 k-points): 28 s on 16 vCPUs (Intel Xeon).", "Our DFT code, r²SCAN+SOC single point with band energies (12 atoms, 32 k-points, with a search for the band edges over many further k-points): 52 s on 16 vCPUs (AMD EPYC).", "Our DFT code, PBE0+SOC single point (12 atoms, 32 k-points): 2.1 min on 16 vCPUs (AMD EPYC)."]}}